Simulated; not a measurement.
{"formula": "Na2O2", "space_group": "P-62m", "property": "Seebeck coefficient against doping and temperature", "of": {"carriers": "holes"}, "method": {"name": "Boltzmann equation at a constant relaxation time, on HSE06's bands with spin–orbit coupling, as our own script fitted them to its levels and r²SCAN's", "program": "The DFT code and BoltzTraP2 26.3.1", "known_error": "In our only tests with gaps over 1 eV in r²SCAN, on three oxides and TiCoSb, whose gaps reach 2.2 eV, it fell short of all 14 measured coefficients, typically by a third."}, "notes": ["BoltzTraP2 interpolated the bands from 69 k-points that symmetry leaves distinct, and misses further points near the edges by about 4 meV.", "Each mass is that of one parabolic band with as many holes and the same conductivity or Seebeck coefficient.", "The values without an axis are for grains of all orientations side by side.", "While one sign of carrier conducts, the coefficient depends on how the relaxation time changes with energy, and not on its length. The second set of values has scattering in proportion to the density of states, which in doped crystals missed measurements by more, nearly always falling short, and sometimes had the wrong sign.", "Doping only moves the Fermi level in the static crystal's bands, which is crude at 10²¹ per cm³. Phonon drag and polarons are left out, and whether the crystal can be so doped or so heated isn't calculated.", "The remaining notes are on the crystal's structure and ground state.", "The gap in r²SCAN is typically 20 to 30% too narrow, by our tests."], "caution": "Some of these results are doubtful; see the notes after them.", "values": {"net_doping_per_cm3": [1e+18, 1e+19, 1e+20, 1e+21], "seebeck_coefficient_microvolt_per_K": {"300 K": [708, 510, 315, 136], "600 K": [796, 598, 401, 209], "900 K": [849, 650, 452, 258]}, "seebeck_coefficient_with_scattering_by_density_of_states_microvolt_per_K": {"300 K": [627, 430, 242, 91], "600 K": [731, 533, 336, 150], "900 K": [786, 588, 390, 198]}, "seebeck_coefficient_by_axis_microvolt_per_K": {"a": {"300 K": [710, 512, 317, 134], "600 K": [784, 586, 388, 193], "900 K": [832, 633, 435, 240]}, "c": {"300 K": [706, 508, 313, 138], "600 K": [806, 608, 411, 222], "900 K": [861, 662, 464, 270]}}, "conductivity_over_relaxation_time_1e18_per_ohm_m_s": {"300 K": [0.0084, 0.084, 0.83, 8.1], "600 K": [0.0073, 0.073, 0.72, 6.9], "900 K": [0.006, 0.06, 0.6, 5.8]}, "conductivity_over_relaxation_time_by_axis_1e18_per_ohm_m_s": {"a": {"300 K": [0.0058, 0.058, 0.58, 5.8], "600 K": [0.0049, 0.049, 0.49, 4.6], "900 K": [0.0038, 0.038, 0.38, 3.5]}, "c": {"300 K": [0.013, 0.13, 1.3, 13], "600 K": [0.012, 0.12, 1.2, 12], "900 K": [0.011, 0.11, 1.0, 10]}}, "fermi_level_below_the_valence_band_top_eV": {"300 K": [-0.14, -0.08, -0.02, 0.07], "600 K": [-0.35, -0.23, -0.11, 0.03], "900 K": [-0.58, -0.4, -0.22, -0.03]}, "conductivity_mass_in_electron_masses": {"300 K": [3.4, 3.4, 3.4, 3.5], "600 K": [3.9, 3.9, 3.9, 4.1], "900 K": [4.7, 4.7, 4.7, 4.9]}, "seebeck_mass_in_electron_masses": {"300 K": [5.3, 5.3, 5.3, 5.3], "600 K": [5.2, 5.2, 5.2, 5.2], "900 K": [5.2, 5.2, 5.2, 5.2]}, "highest_power_factor_over_relaxation_time_1e10_W_per_m_K2_s": {"300 K": 15, "600 K": 30, "900 K": 38}, "doping_at_that_power_factor_per_cm3": {"300 K": 8e+20, "600 K": 1e+21, "900 K": 1e+21}, "seebeck_coefficient_at_that_power_factor_microvolt_per_K": {"300 K": 150, "600 K": 209, "900 K": 258}, "gap_of_these_bands_eV": 3.94}, "structure": {"cell": {"a": 6.156, "c": 4.435}, "sites": [["Na", "3f", 0.2999, 0, 0], ["Na", "3g", 0.6343, 0, 0.5], ["O", "2e", 0, 0, 0.3289], ["O", "4h", "1/3", "2/3", 0.1732]], "relaxed_in": "r²SCAN", "starting_structure": "a measured one from the Crystallography Open Database"}, "ground_state": {"method": "r²SCAN", "program": "dft", "energy_above_hull_meV_per_atom": 0, "magnetic_order": "none"}, "notes_on_the_results": {"notes": ["The bands are r²SCAN's, corrected by a fit to HSE06's own levels at 41 k-points. Near the edges the fit misses a point that is left out of it by about 1 meV, on average.", "The bands have a gap of 3.94 eV, against a gap of 2.48 eV in r²SCAN with spin–orbit coupling.", "Within 0.3 eV of their top, the valence bands have maxima at Γ (one valley), at Γ (one valley, 0.03 eV lower) and at K (2 valleys, shared by 3 bands of one spin, 0.19 eV lower). Valleys with a barrier of under 15 meV between them count as one. Where the coupling parts the spins, a valley that is named for a point may lie beside it.", "The highest power factor is sought among the dopings of 10¹⁷ to 10²¹ per cm³ that give the coefficient the carriers' own sign, and leave the Fermi level within 0.5 eV of the gap. At 600 and 900 K it is still rising at one of those limits."]}, "run_times": {"this_property": ["r²SCAN+SOC single point with band energies, 2 runs (12 atoms, 80 k-points): 11 s (bands at 35 k-points) and 15 s (bands at 72 k-points) on 16 vCPUs (AMD EPYC).", "r²SCAN+SOC single point with band energies, 2 runs (12 atoms, 80 k-points): 11 s (bands at 10 k-points) and 14 s (bands at 9 k-points) on 4 vCPUs (AMD EPYC).", "Gaussian-process model of a hybrid's correction to the bands, 3 runs: 1 to 2 s each on 4 vCPUs (Intel Xeon), summing to 5 s.", "HSE06+SOC single point with band energies, 2 runs (12 atoms, 36 k-points, light settings): 91 s (bands at 14 k-points) and 1.8 min (bands at 18 k-points) on 16 vCPUs (AMD EPYC).", "BoltzTraP2, band interpolation and Boltzmann transport (12 atoms, 18 bands, 69 irreducible k-points): 9 s on 4 vCPUs (Intel Xeon).", "BoltzTraP2, band interpolation and search for valleys (12 atoms, 18 bands, 69 irreducible k-points): 3 s on 4 vCPUs (Intel Xeon).", "Together these used 63 vCPU-minutes."]}}